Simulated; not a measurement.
{"formula": "LiTl2USe4", "space_group": "P2/m", "property": "refractive index and optical absorption", "method": {"name": "r²SCAN+rVV10 by independent particles, moved to HSE06's gap, without excitons, local fields, phonons or spin–orbit coupling", "program": "dft", "known_error": "We have no test on magnets, and in our tests on 54 other crystals with direct gaps over 1.2 eV, it missed the refractive index measured below the gap by 3% on average."}, "notes": ["Spin–orbit coupling, which is left out, splits a partly filled f shell, and may change the gap and this spectrum markedly.", "The onsets share the error of HSE06's gap. We have no test on such magnets, and in our tests on four magnetic dioxides of actinides HSE06 missed the measured gap by 0.3 eV on average.", "The remaining notes are on the crystal's structure and ground state.", "A partly filled 5f shell has several states in r²SCAN, and a calculation can end in one that is up to 0.1 eV per atom above the lowest, with another gap and another ranking of the magnetic orders.", "The ground state's moments on uranium are the spins alone, without the orbital moments that spin–orbit coupling brings. The real moments on uranium, and their order, may be quite different, or they may vanish.", "r²SCAN puts the filled 5f levels of uranium too high and the empty ones too low, so the real gap may be much wider than r²SCAN's.", "With spin–orbit coupling a gap in r²SCAN+rVV10 is usually too narrow, so it needn't be nearer the real one than the gap without.", "r²SCAN+rVV10 can choose the wrong magnetic order, or give one to a crystal that really has none."], "caution": "Some of these results are doubtful; see the notes after them.", "values": {"refractive_index_at_long_wavelengths": 2.9, "electronic_permittivity": 8.41, "refractive_index_at_589_nm": 3.33, "refractive_index_at_589_nm_by_polarisation": {"at 37° from a": 3.08, "along b": 3.27, "at 20° from c": 3.6}, "birefringence_at_long_wavelengths": 0.421, "birefringence_at_589_nm": 0.518, "abbe_number": null, "onset_of_direct_absorption_at_1_per_μm_eV": 1.64, "onset_above_band_gap_eV": 0.4, "onset_of_direct_absorption_at_10_per_μm_eV": 2.48, "direct_absorption_at_589_nm_per_μm": 4.4, "efficiency_of_an_ideal_solar_cell_0.5_μm_thick_by_direct_absorption_percent": 21.4}, "structure": {"cell": {"a": 6.798, "b": 4.179, "c": 7.957, "beta": 106.91}, "sites": [["Li", "1a", 0, 0, 0], ["Tl", "1f", 0, 0.5, 0.5], ["Tl", "1g", 0.5, 0, 0.5], ["U", "1e", 0.5, 0.5, 0], ["Se", "2m", 0.2672, 0, 0.7998], ["Se", "2n", 0.2498, 0.5, 0.2028]], "relaxed_in": "r²SCAN+rVV10", "starting_structure": "a calculated one from the Alexandria database"}, "ground_state": {"method": "r²SCAN+rVV10", "program": "dft", "energy_above_hull_meV_per_atom": 16, "magnetic_order": "antiferromagnetic"}, "notes_on_the_results": {"notes": ["Every transition is moved up by 0.83 eV, which makes the least direct gap 1.51 eV, as in HSE06. The band gap in HSE06 is 1.25 eV, and without phonons nothing is absorbed between the two.", "The transition across r²SCAN+rVV10's least direct gap is forbidden or nearly so: its Kane energy 2|p|²/m is under 0.01 eV. The first transition at that point whose mean Kane energy is 1 eV or more lies 2.25 eV higher.", "The polarisations' onsets lie close together: their spread, from where one reaches 1 per μm to where all do, is 0.06 eV.", "Up to 9 eV, the mean ε₂, smoothed by 0.1 eV, has peaks of 7.3 at 2.9 eV and 12 at 5.8 eV.", "Light of 589 nm lies above the direct gap, so the index there is the real part of a complex one, which we haven't tested and which can change fast with the wavelength. The mean index rises by 0.3313 from 656 to 486 nm, for an Abbe number of 7.0, which doesn't count, since the crystal absorbs at or near those wavelengths.", "Sunlight (AM1.5G) offers 37.6 mA/cm² above the band gap of 1.25 eV, of which a film 500 nm thick on a mirror, with no reflection at its front, absorbs 24.7 by direct transitions. With only the radiative loss of a perfect absorber with that gap, a film's efficiency would be 21.4%. That is as uncertain as the absorption near the edge.", "The shift exceeds the gap that it corrects, so the strength of the absorption near the edge is uncertain. Where that absorption is strong, the index is uncertain too, even at long wavelengths. In a magnet one shift for all transitions is crude, and those within an ion's own shell, which colour many such crystals, are missing. With Tl and uranium, spin–orbit coupling could lower the edge by anything from almost nothing to about 1.2 eV, and no value from this spectrum is corrected for that. If p, d or f levels of Tl and uranium form a band edge, spin–orbit coupling mixes them, which can brighten a weak or forbidden transition, though not one that parity forbids. r²SCAN+rVV10 misplaces the f levels of uranium, so the transitions from or to them are unreliable."]}, "run_times": {"this_property": ["HSE06 single point with band energies (16 atoms, 3×3×3 k-mesh, bands at 7 k-points, spin-polarised): 25 min on 16 vCPUs (Intel Xeon).", "HSE06 single point with band energies (16 atoms, 3×3×3 k-mesh, bands at 7 k-points, spin-polarised): 8.1 min on 32 vCPUs (Intel Xeon).", "PBEsol+U single point, 2 runs (16 atoms, 9 k-points, spin-polarised): 18 to 31 s each on 4 vCPUs (Intel Xeon).", "PBEsol+U search for the lowest filling of the orbitals (16 atoms, 9 k-points, spin-polarised, light settings): 1.8 min on 4 vCPUs (Intel Xeon).", "r²SCAN+rVV10 single point with independent-particle optics, 2 runs (16 atoms, 105 k-points, spin-polarised): 78 s (1 k-point for the optics, 49 empty bands) and 12 min (102 empty bands, k·p interpolation between the k-points) on 16 vCPUs.", "Together these used 15 vCPU-hours."]}}